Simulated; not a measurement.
{"formula": "LiAcOS", "space_group": "P4/nmm", "property": "refractive index and optical absorption", "method": {"name": "r²SCAN by independent particles, moved to HSE06's gap, without excitons, local fields, phonons or spin–orbit coupling", "program": "dft", "known_error": "In our tests on 54 crystals with direct gaps over 1.2 eV, it missed the refractive index measured below the gap by 3% on average, while Abbe numbers were about a quarter too high, and absorption near the edge was often only half the measured."}, "notes": ["The remaining notes are on the crystal's structure and ground state.", "The gap in r²SCAN is typically 20 to 30% too narrow, by our tests."], "caution": "Some of these results are doubtful; see the notes after them.", "structure": {"origin_choice": 2, "cell": {"a": 4.128, "c": 8.915}, "sites": [["Li", "2a", 0.75, 0.25, 0], ["Ac", "2c", 0.25, 0.25, 0.352], ["O", "2b", 0.75, 0.25, 0.5], ["S", "2c", 0.25, 0.25, 0.8467]], "relaxed_in": "r²SCAN", "starting_structure": "a calculated one from the Alexandria database"}, "values": {"refractive_index_at_long_wavelengths": 2.12, "electronic_permittivity": 4.49, "refractive_index_at_589_nm": 2.18, "refractive_index_at_589_nm_by_polarisation": {"across c": 2.19, "along c": 2.16}, "birefringence_at_long_wavelengths": 0.027, "birefringence_at_589_nm": 0.03, "abbe_number": 26, "onset_of_direct_absorption_at_1_per_μm_eV": 4.82, "onset_above_band_gap_eV": 0.63, "onset_of_direct_absorption_at_10_per_μm_eV": 5.19, "direct_absorption_at_589_nm_per_μm": 0, "efficiency_of_an_ideal_solar_cell_0.5_μm_thick_by_direct_absorption_percent": 0.0}, "ground_state": {"method": "r²SCAN", "program": "dft", "energy_above_hull_meV_per_atom": 0, "magnetic_order": "none"}, "notes_on_the_results": {"notes": ["Every transition is moved up by 0.47 eV, which makes the least direct gap 4.19 eV, as in HSE06. That is also its band gap.", "The transition across r²SCAN's least direct gap, at Γ, is forbidden or nearly so: its Kane energy 2|p|²/m is under 0.01 eV. The first transition at that point whose mean Kane energy is 1 eV or more lies 0.89 eV higher.", "Direct absorption that is under 1 per μm, but can still matter in a thick piece, begins at the least direct gap of 4.19 eV.", "Some polarisation reaches 1 per μm at 4.82 eV, and at 5.02 eV all of them do, a spread of 0.20 eV. By axis, it is first reached at 4.82 eV across c and 5.02 eV along c.", "Up to 11 eV, the mean ε₂, smoothed by 0.1 eV, has peaks of 8.0 at 6.2 eV and 8.0 at 7.7 eV.", "Spin–orbit coupling, which is left out, narrows the least direct gap by 0.10 eV, and may move the onsets by as much.", "The onsets share the error of HSE06's gap. In our tests on crystals other than halides to which it gave 4 to 6 eV, HSE06 missed 14 measured band gaps by 0.4 eV on average, nearly always too narrow, and 28 edges of absorption by as much, either way."]}, "run_times": {"this_property": ["HSE06 single point with band energies (8 atoms, 75 k-points, bands at 1 k-point): 12 s on 16 vCPUs (AMD EPYC).", "r²SCAN single point with independent-particle optics, 2 runs (8 atoms, 100 k-points): 6 s (1 k-point for the optics, 41 empty bands) and 59 s (55 empty bands, k·p interpolation between the k-points) on 4 vCPUs (AMD EPYC).", "Together these used 7.5 vCPU-minutes."]}}